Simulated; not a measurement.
{"formula": "AgMgGaF6", "space_group": "P-31c", "property": "point defect", "of": {"defect": "Sr on Ag's site"}, "method": {"name": "r²SCAN supercell at one k-point, searched from several starting structures in PBEsol, corrected for its size, and set against HSE06's band edges", "program": "VASP 6.6.1, with our DFT code for the band edges and the permittivity, and pydefect 0.10.1 for the correction"}, "notes": ["Charges from +1 to −1 were calculated, in a supercell of 72 atoms whose images lie 10.3 Å apart. There, at one mean-value k-point, away from Γ, VASP relaxed eleven defect structures with PBEsol, and then, with r²SCAN, the best at each charge that the defect held. A relaxation stops, often at its first step in the second functional, once it is predicted to gain under 4 meV more in the first or 8 meV in the second, and that gain is counted. One that runs out of steps may have up to 50 meV left. The size correction (after Kumagai and Oba) uses a static permittivity of 5.6.", "This Sr has its usual valence at a charge of +1, so at −1 the last electrons may be trapped on the host's atoms beside it. Only the nearest neighbours are listed, so longer bonds may be left out. HSE06 often makes so wide a gap too narrow, by a few tenths of an eV or, in the widest, by over 2 eV, so levels may lie further from one edge or both than is given, and one just inside the true gap may be missed. The edges' error also passes into the formation energies of charged states, and of those with a shallow or localised carrier.", "The remaining notes are on the crystal's structure and ground state.", "r²SCAN puts Cu's and Ag's filled d levels too high, so such a compound's gap is typically 1 to 2 eV too narrow, and can close."], "caution": "Some of these results are doubtful; see the notes after them.", "structure": {"cell": {"a": 5.202, "c": 10.284}, "sites": [["Ag", "2b", 0, 0, 0], ["Mg", "2c", "1/3", "2/3", 0.25], ["Ga", "2d", "2/3", "1/3", 0.25], ["F", "12i", 0.0132, 0.3806, 0.6482]], "relaxed_in": "r²SCAN", "starting_structure": "a calculated one from the Alexandria database"}, "values": {"host_band_gap_eV": 4.56, "stable_charges": [1, -1], "further_charges_may_be_stable": true, "transition_levels": [{"charges": "+1/-1", "above_valence_band_eV": 4.04, "below_conduction_band_eV": 0.52}], "formation_energy_with_fermi_level_at_valence_band_top_eV": {"+1": -1.33, "-1": 6.75}, "formation_energy_with_fermi_level_in_mid_gap_eV": 0.95, "growth_for_these_energies": {"favours_the_defect": "most", "chemical_potentials_from_elements_at_0_K_eV": {"Sr": -8.04, "Ag": -0.04}, "in_equilibrium_with": ["the phases into which the crystal would decompose, in its place", "solid GaF₃ from the Materials Project", "solid MgF₂ from the Materials Project", "solid Ag₂MgGaF₇ (structure by analogy)", "solid Ag₂F from the Materials Project", "solid SrGaF₅ (structure by analogy)"]}}, "ground_state": {"method": "r²SCAN", "program": "our DFT code", "energy_above_hull_meV_per_atom": 28, "magnetic_order": "none"}, "notes_on_the_results": {"notes": ["Aligned by the mean electrostatic potential, HSE06's valence-band top lies 1.13 eV below r²SCAN's, and its conduction-band bottom 0.55 eV above r²SCAN's, whose gap is 2.88 eV with the supercell's settings. Unless it is said below, a deep level stays put while those edges move, so its depth changes by that edge's shift.", "The level (+1/−1) takes more than one electron at once, but there the charge 0 lies 0.08 eV higher with its electron self-trapped (and its self-interaction taken out), so near that a negative U isn't shown.", "At a charge of +1, it has 6 F at 2.45 Å, where Ag had 6 F at 2.47 Å. At a charge of −1, it has 7 F at 2.39 to 2.58 Å, where Ag had 6 F at 2.47 Å, and one F atom has moved 2.1 Å off its site.", "These energies put the crystal 28 meV per atom above its competing phases of other formulas, which is within the functional's error, so it is taken as level with them, which narrows the chemical potentials' range or fixes them.", "The following capture's numbers are only for information, and aren't settled, since one of its two states is never stable. At a charge of 0 the defect can capture a hole from the valence-band top, which frees 4.12 eV. The atoms then move, by 2.8 amu^½ Å in mass-weighted distance, and give 1.94 eV to phonons, so the emission peaks at 2.18 eV. Of that relaxation, 0.42 eV is the correction for the cell's size, mostly for the ions' polarisation beyond it. The motion and its forces are only those within the cell. By the forces that set off that motion, the phonons' mean energy is 50 meV, and so the Huang–Rhys factor is 39. That makes the band 0.73 eV wide at half its height in the cold, and 0.85 eV at 300 K. The two states' parabolas cross 0.61 eV up, which is the classical barrier to capture without light. Any error in HSE06's gap passes into these energies. This capture is at the level (+1/0), 4.12 eV above the valence-band top and 0.44 eV below the conduction-band bottom. That isn't among the levels above, since the state at a charge of 0 misses being stable by 0.08 eV where it comes nearest. In that state the electron traps itself. 49% of its orbital is on one Ga, with 34% in all on five F nearby. The Ga's 6 bonds to F, of 1.89 to 1.94 Å, lengthen by between 0.14 and 0.23 Å.", "At a charge of −1 the extra electrons spread widely from each of the search's usual starting structures that settled in PBEsol, whose conduction band lies too low. So four distorted starting structures were relaxed again at a k-point where that band lies 0.96 eV higher. The lowest structure that kept those electrons localised was relaxed in r²SCAN at the usual k-point, and kept them there too.", "With the Fermi level at the valence-band top, the formation energy is 2.79 eV at a charge of 0. By these runs that charge is never stable.", "F₂ is taken as no richer than at 1000 K and 1 bar, and all else is at 0 K. With the Fermi level less than 1.33 eV above the valence-band top its energy is below zero, so it would form until it had pushed the Fermi level back."], "on_the_method": {"known_error": "Twenty donors' levels were 0.15 eV from measured ones on average, but the seven deeper than 0.1 eV were 0.4 off and the worst 1.4; formation energies were 0.5 eV off for Schottky and Frenkel pairs, nearly all in halides, and a like calculation of neutral oxygen vacancies was 0.8 eV off."}}, "run_times": {"this_property": ["Our DFT code, r²SCAN single point, 2 runs (18 atoms): 8 s (48 k-points) and 14 s (196 k-points) on 4 vCPUs (AMD EPYC).", "Our DFT code, HSE06 single point with band energies (18 atoms, 48 k-points, bands at 2 k-points): 78 s on 16 vCPUs (Intel Xeon).", "Our DFT code, r²SCAN single point with band energies (18 atoms, 108 k-points, bands at 4 k-points): 12 s on 4 vCPUs (AMD EPYC).", "Our DFT code, r²SCAN DFPT Γ-point phonons, permittivity and Born charges with their ground state (18 atoms, 75 k-points, further k-points of its own for the field's response): 42 s on 16 vCPUs (AMD EPYC).", "pydefect, finite-size charge corrections, 14 runs: 2 to 3 s each on 4 vCPUs, summing to 31 s.", "Its runs, timed or not, include those on the perfect crystal, and any on an element, but not those behind its hull of competing phases."]}}